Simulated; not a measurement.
{"formula": "Ag3TeS", "space_group": "P-1", "property": "band gap", "method": {"name": "HSE06, without phonons or spin–orbit coupling, but for the values that name the coupling", "program": "our DFT code", "known_error": "In our tests HSE06 closed several narrow gaps, of up to 0.3 eV, and an optical one of 0.75 eV. A zero can also be false where the real crystal has a lower symmetry."}, "notes": ["The calculation keeps the crystal's symmetry, so it could miss a gap that needs orbitals or charges to order, or atoms to pair."], "values": {"band_gap_eV": 0.0, "band_gap_with_spin_orbit_eV": 0.0}, "structure": {"cell": {"a": 5.911, "b": 6.829, "c": 7.213, "alpha": 61.17, "beta": 68.93, "gamma": 67.27}, "sites": [["Ag", "2i", 0.0718, 0.2389, 0.1248], ["Ag", "2i", 0.1205, 0.1809, 0.6025], ["Ag", "2i", 0.3848, 0.8637, 0.9666], ["Te", "2i", 0.36, 0.8584, 0.4176], ["S", "2i", 0.1334, 0.5812, 0.184]], "relaxed_in": "r²SCAN", "starting_structure": "a calculated one from the Alexandria database"}, "ground_state": {"method": "r²SCAN", "program": "our DFT code", "energy_above_hull_meV_per_atom": 59, "band_gap_eV": 0.0, "band_gap_with_spin_orbit_eV": 0.0, "magnetic_order": "none"}, "repeats": [{"of": "relaxation and ground state", "report": ["VASP relaxed Ag₃TeS again in r²SCAN, from our DFT code's structure but with its own starting spins, with VASP's own PAW files and energies of the elements. Our DFT code's values are in brackets.", "It has space group P-1, with a = 5.896 Å (5.911 Å), b = 6.821 Å (6.829 Å), c = 7.234 Å (7.213 Å), α = 61.28° (61.17°), β = 68.73° (68.93°), γ = 66.91° (67.27°), and no atom shifted by more than 0.038 Å within the cell.", "Formation energy: −0.050 eV per atom (−0.048).", "Volume: 22.91 Å³ per atom (22.98).", "Gap in HSE06: 0.00 eV (0.00).", "Gap in r²SCAN: 0.00 eV (0.00)."], "run_times": {"this_calculation": ["The learned potential PET-OMat, finite-difference Hessian to precondition DFT's relaxation (10 atoms): 16 s on 4 vCPUs (AMD EPYC).", "Our DFT code, HSE06 single point with band energies (10 atoms, 12 k-points, bands at 2 k-points): 35 s on 16 vCPUs (AMD EPYC)."]}}, {"of": "HSE06 with spin–orbit coupling", "report": ["HSE06 with spin–orbit coupling couldn't be repeated in VASP, which repeats only a gap that is there both with the coupling and without it."]}], "notes_on_the_results": {"notes": ["When HSE06 is made self-consistent with spin–orbit coupling, there is still no gap."]}, "run_times": {"this_property": ["Our DFT code, HSE06 single point with band energies (10 atoms, 80 k-points, bands at 13 k-points): 5.4 min on 16 vCPUs (Intel Xeon).", "Our DFT code, HSE06 single point (10 atoms, 80 k-points): 2.4 min on 16 vCPUs (Intel Xeon).", "Our DFT code, r²SCAN+SOC single point with band energies (10 atoms, 144 k-points, with a search for the band edges over many further k-points): 53 s on 16 vCPUs (AMD EPYC).", "Our DFT code, HSE06+SOC single point with band energies (10 atoms, 80 k-points, bands at 4 k-points): 23 min on 32 vCPUs (AMD EPYC).", "Together these used 15 vCPU-hours."]}}